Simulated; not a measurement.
{"material": "amorphous SiO₂/largely crystalline HfO₂ with an oxide layer of 75% Pm and 25% Pb", "family": "dipole layers between amorphous silica and largely crystalline hafnia", "design": {"dopant": "Pm", "codopant": "Pb", "share": 25}, "added_cations_1e14_per_cm2": {"Pb": 1.81, "Pm": 5.44}, "method": "Learned potentials made this structure. NEP89 quenched the two films, and PET-MAD relaxed them, and then, with every mass set to 25 u, melted the middle of the stack at 5000 K, held it at 3200 K for 4.5 ps, cooled it to 1400 K in 9 ps and then to 100 K, and relaxed it. r²SCAN in our DFT code at 500 eV (PAW, Γ point, dipole correction) then relaxed it for up to 12 steps, towards 0.12 eV/Å. Atoms tagged 0 stayed where the potentials put them, and those tagged 2 moved as one body. The undoped stacks' and crystalline oxides' values were calculated beforehand in our DFT code, with the same PAW files. A threshold shift is the vacuum step of a blank, which is the same stack with a layer of HfO₂, less this stack's. The learned potential is poor for open 4f shells, so it melted La in place of Pm, and only the DFT relaxation tells the two apart. There Pm is trivalent, with its 4f electrons held in the core, so their levels are left out of the gap.", "check_against_measurements": "This method missed its check: for six elements, differences between mean shifts were 0.32 V off, where 0.25 was allowed and predicting no change gives 0.44. That supports a large change's direction, and not its size. The other quantities are unchecked. No measured shift was compared for Pb. No measured shift was compared for Pm.", "limits": "There is no silicon channel, gate metal or fixed charge, and the layer was put at the interface by hand. The potentials have no explicit long-range electrostatics. PET-MAD's energies favour large dipoles more than r²SCAN's do, so it probably exaggerates differences between layers. The slab's free faces can set its gap. The melt's height is fixed by an assumed volume for each oxide, which the added thickness mostly repeats.", "note": "This is one small glass. Its step scatters from glass to glass by 0.6 to 1.2 V, depending on the layer, so only the mean of many is a prediction. A state's shares are as our DFT code divides it among the atoms, and another division would give other shares.", "caution": "Some of these results are doubtful; see the notes after them.", "zero_of_the_shifts": "The blank only adds HfO₂ to HfO₂, which should shift nothing, yet its vacuum step lies 0.26 ± 0.05 V from that of the stack with no layer, for an unknown cause. So the zero of these shifts is unsure by about that much, and those from the blank were mostly more negative than the measured ones.", "threshold_shift_of_all_cells_V": {"mean": -0.621, "standard_error": 0.069, "cells": 128, "mean_from_the_stack_with_no_layer": -0.356}, "r2SCAN": {"vacuum_step_hafnia_less_silica_eV": -1.217, "slab_gap_eV": 4.109, "highest_filled_state_shares": {"O": 0.89, "Si": 0.0, "Hf": 0.02, "Pb": 0.05, "Pm": 0.03}, "lowest_empty_state_shares": {"O": 0.44, "Si": 0.01, "Hf": 0.1, "Pb": 0.37, "Pm": 0.08}, "threshold_shift_V": -0.371, "largest_force_left_eV_per_angstrom": 0.414, "dopants": {"Pb": {"effective_coordination_number": 2.61, "oxygen_bond_angstrom": 2.281, "share_of_its_oxygens_on_Si": 0.57, "share_of_its_oxygens_on_Hf": 0.29}, "Pm": {"effective_coordination_number": 5.43, "oxygen_bond_angstrom": 2.33, "share_of_its_oxygens_on_Si": 0.44, "share_of_its_oxygens_on_Hf": 0.52}}, "Si_O_Si_bridges": 42, "oxygens_on_one_Si": 12, "O_O_bonds": 0}, "structure_from_the_learned_potentials": {"cell_angstrom": [10.5, 10.5, 29.0], "elements": "O Si O O Si O O O O O O O Si Si O O Si Si O O Si O O O O O O Si Si O Si Si O Si Si Si O Si O O O Si Si O O O O O Si Si O O Si Si O O O O O O Si O O O O Si O O O O Si O O O O Hf O O Hf O O O O O O O Hf O O O O O O Hf O O O O Hf O O O Hf Hf O O Hf Hf O O O O O O O O Hf O Hf O Hf Hf O Hf O Hf O Hf O Hf Hf O Hf O O Hf O Hf Hf O O Hf O Hf O Pb O O O Pm O Pm O Pm O Pm Pm O Pb O Pm O O", "tags": "1110101000100111000001001001111110110001010111110001001000010100101100101222221122111122212121221122121111222111111212221222212121112121222112111111111111111111111", "positions_angstrom": [[2.098, 3.223, 9.836], [1.942, 4.557, 13.42], [10.104, 2.249, 10.86], [10.174, 3.996, 5.013], [5.815, 3.367, 11.216], [6.128, 1.006, 5.491], [5.736, 1.055, 10.074], [4.032, 7.667, 8.114], [0.287, 7.834, 7.329], [8.171, 8.088, 7.678], [5.45, 2.579, 12.539], [9.475, 1.37, 5.404], [5.433, 10.312, 6.385], [3.447, 4.048, 9.345], [9.915, 8.595, 9.648], [8.262, 1.05, 12.161], [9.619, 8.668, 8.078], [2.504, 10.096, 6.647], [2.319, 4.42, 5.391], [2.261, 8.677, 5.844], [0.765, 8.012, 5.784], [6.856, 6.894, 9.746], [1.303, 0.606, 6.274], [10.314, 9.224, 5.174], [7.526, 7.074, 12.379], [5.412, 8.695, 6.068], [7.575, 3.194, 5.315], [4.244, 5.753, 11.552], [5.324, 10.2, 10.887], [3.455, 5.473, 10.165], [6.586, 7.551, 11.203], [8.44, 1.926, 10.803], [10.287, 4.409, 9.637], [4.936, 7.294, 6.81], [0.826, 9.197, 15.534], [0.68, 3.49, 10.614], [6.409, 2.52, 7.617], [6.594, 1.3, 8.678], [6.242, 6.45, 7.257], [4.788, 3.32, 9.899], [8.523, 5.543, 8.237], [0.627, 8.354, 10.742], [10.264, 0.127, 6.058], [8.103, 1.287, 9.326], [2.111, 8.511, 14.818], [4.813, 10.479, 12.384], [4.918, 7.256, 11.667], [6.588, 9.166, 10.994], [9.132, 2.937, 5.721], [0.816, 5.0, 5.645], [6.099, 10.469, 7.868], [0.841, 9.708, 11.597], [6.217, 2.586, 5.992], [9.75, 4.507, 8.11], [2.02, 7.949, 9.958], [9.269, 3.171, 7.325], [0.504, 5.069, 7.243], [4.152, 6.164, 5.934], [0.719, 6.55, 5.081], [4.169, 9.407, 10.116], [3.755, 4.588, 6.164], [5.623, 4.931, 11.667], [2.544, 9.824, 8.239], [3.454, 4.271, 7.728], [0.214, 7.129, 11.673], [7.463, 6.754, 8.25], [7.413, 3.216, 10.83], [2.425, 3.376, 14.446], [3.888, 0.28, 6.244], [4.923, 3.544, 5.666], [3.194, 8.648, 9.114], [9.679, 10.195, 7.521], [1.43, 0.632, 19.416], [2.697, 2.462, 21.967], [10.472, 2.454, 22.162], [4.101, 7.703, 22.457], [2.73, 0.705, 23.918], [7.981, 0.706, 23.918], [10.4, 4.235, 18.703], [1.352, 4.104, 20.072], [10.465, 5.95, 22.166], [7.975, 4.205, 23.933], [7.254, 0.728, 16.322], [3.724, 6.153, 18.344], [0.648, 8.244, 16.882], [6.297, 9.268, 17.99], [9.348, 4.201, 22.458], [2.725, 4.202, 23.928], [0.291, 0.699, 23.977], [9.092, 5.904, 18.354], [2.689, 5.948, 21.97], [9.112, 2.721, 18.283], [7.939, 5.948, 21.972], [7.662, 5.963, 19.858], [7.948, 2.464, 21.972], [10.472, 9.449, 22.158], [6.245, 6.016, 18.22], [3.865, 7.686, 20.377], [1.439, 2.453, 23.55], [7.978, 7.701, 23.923], [1.36, 7.86, 19.825], [5.537, 7.708, 23.987], [5.091, 7.739, 18.719], [3.022, 2.658, 16.302], [4.055, 4.288, 16.591], [9.124, 4.248, 20.332], [4.101, 4.205, 22.457], [6.69, 2.456, 23.554], [5.218, 9.453, 22.165], [6.604, 0.762, 19.53], [9.017, 0.704, 20.262], [3.9, 2.318, 18.28], [9.112, 7.661, 20.321], [3.853, 4.24, 20.186], [6.052, 9.392, 14.558], [0.287, 7.702, 23.982], [5.086, 4.276, 18.513], [5.541, 0.705, 23.98], [9.353, 7.699, 22.454], [5.534, 4.205, 23.986], [7.725, 9.544, 19.81], [4.107, 0.706, 22.453], [2.726, 7.701, 23.925], [6.685, 5.954, 23.557], [5.222, 2.457, 22.164], [7.717, 2.503, 19.775], [5.215, 5.956, 22.171], [2.664, 9.549, 19.856], [2.696, 9.452, 21.969], [2.443, 5.963, 19.874], [10.282, 7.556, 18.618], [9.925, 9.021, 14.663], [1.438, 9.449, 23.55], [1.102, 5.877, 18.208], [7.948, 9.452, 21.97], [2.574, 2.343, 19.784], [0.284, 4.2, 23.984], [9.358, 0.701, 22.452], [6.688, 9.453, 23.552], [3.774, 0.71, 20.396], [9.027, 9.206, 18.235], [1.434, 5.949, 23.554], [6.572, 4.232, 20.057], [5.751, 0.915, 17.562], [3.661, 9.142, 18.219], [6.146, 5.412, 14.979], [7.92, 6.65, 15.266], [6.418, 2.804, 18.003], [3.233, 5.446, 12.806], [2.534, 6.436, 16.193], [1.092, 5.589, 14.335], [9.558, 6.801, 13.499], [4.608, 6.948, 15.318], [6.277, 1.094, 13.978], [4.496, 1.346, 15.911], [7.644, 8.772, 16.03], [10.254, 0.806, 17.838], [1.017, 0.254, 15.94], [10.472, 0.614, 12.938], [6.593, 7.769, 20.097], [4.163, 8.609, 13.674], [1.05, 4.012, 12.127], [1.355, 2.88, 17.679]]}, "structure_after_r2SCAN": {"cell_angstrom": [10.5, 10.5, 29.0], "elements": "O Si O O Si O O O O O O O Si Si O O Si Si O O Si O O O O O O Si Si O Si Si O Si Si Si O Si O O O Si Si O O O O O Si Si O O Si Si O O O O O O Si O O O O Si O O O O Si O O O O Hf O O Hf O O O O O O O Hf O O O O O O Hf O O O O Hf O O O Hf Hf O O Hf Hf O O O O O O O O Hf O Hf O Hf Hf O Hf O Hf O Hf O Hf Hf O Hf O O Hf O Hf Hf O O Hf O Hf O Pb O O O Pm O Pm O Pm O Pm Pm O Pb O Pm O O", "tags": "1110101000100111000001001001111110110001010111110001001000010100101100101222221122111122212121221122121111222111111212221222212121112121222112111111111111111111111", "positions_angstrom": [[2.139, 3.203, 9.775], [1.961, 4.459, 13.252], [10.141, 2.219, 10.76], [10.174, 3.996, 5.013], [5.877, 3.424, 11.15], [6.128, 1.006, 5.491], [5.735, 1.046, 10.065], [4.032, 7.667, 8.114], [0.287, 7.834, 7.329], [8.171, 8.088, 7.678], [5.507, 2.658, 12.468], [9.475, 1.37, 5.404], [5.433, 10.312, 6.385], [3.484, 4.059, 9.335], [9.909, 8.588, 9.647], [8.282, 1.107, 12.122], [9.619, 8.668, 8.078], [2.504, 10.096, 6.647], [2.319, 4.42, 5.391], [2.261, 8.677, 5.844], [0.765, 8.012, 5.784], [6.851, 6.923, 9.738], [1.303, 0.606, 6.274], [10.314, 9.224, 5.174], [7.667, 7.043, 12.313], [5.412, 8.695, 6.068], [7.575, 3.194, 5.315], [4.301, 5.757, 11.558], [5.315, 10.189, 10.863], [3.484, 5.467, 10.188], [6.661, 7.561, 11.209], [8.472, 1.937, 10.743], [10.293, 4.416, 9.615], [4.936, 7.294, 6.81], [1.041, 9.075, 15.129], [0.71, 3.46, 10.508], [6.409, 2.52, 7.617], [6.594, 1.3, 8.678], [6.242, 6.45, 7.257], [4.844, 3.343, 9.845], [8.523, 5.543, 8.237], [0.677, 8.416, 10.687], [10.264, 0.127, 6.058], [8.109, 1.263, 9.296], [2.312, 8.398, 14.392], [4.763, 10.515, 12.336], [4.985, 7.26, 11.744], [6.6, 9.179, 11.028], [9.132, 2.937, 5.721], [0.816, 5.0, 5.645], [6.099, 10.469, 7.868], [0.943, 9.84, 11.385], [6.217, 2.586, 5.992], [9.75, 4.507, 8.11], [2.02, 7.91, 9.893], [9.269, 3.171, 7.325], [0.504, 5.069, 7.243], [4.152, 6.164, 5.934], [0.719, 6.55, 5.081], [4.195, 9.355, 10.1], [3.755, 4.588, 6.164], [5.704, 4.987, 11.581], [2.544, 9.824, 8.239], [3.454, 4.271, 7.728], [0.326, 7.254, 11.702], [7.463, 6.754, 8.25], [7.474, 3.25, 10.746], [2.371, 3.115, 14.049], [3.888, 0.28, 6.244], [4.923, 3.544, 5.666], [3.192, 8.639, 9.097], [9.679, 10.195, 7.521], [1.536, 0.484, 18.921], [2.774, 2.372, 21.359], [10.548, 2.364, 21.554], [4.178, 7.614, 21.849], [2.806, 0.616, 23.31], [8.058, 0.616, 23.31], [10.499, 4.114, 18.148], [1.414, 4.025, 19.547], [10.542, 5.861, 21.558], [8.052, 4.115, 23.325], [7.34, 0.757, 15.871], [3.845, 6.038, 17.804], [0.94, 8.054, 16.412], [6.612, 9.17, 17.376], [9.425, 4.111, 21.849], [2.802, 4.113, 23.32], [0.368, 0.609, 23.369], [9.218, 5.771, 17.817], [2.766, 5.858, 21.362], [9.206, 2.611, 17.689], [8.016, 5.859, 21.364], [7.741, 5.828, 19.248], [8.025, 2.375, 21.364], [10.549, 9.359, 21.55], [6.379, 5.773, 17.539], [3.995, 7.635, 19.71], [1.516, 2.364, 22.942], [8.055, 7.612, 23.315], [1.488, 7.76, 19.214], [5.614, 7.619, 23.379], [5.221, 7.664, 17.89], [3.089, 2.438, 15.828], [4.015, 4.151, 16.074], [9.186, 4.118, 19.742], [4.178, 4.115, 21.849], [6.767, 2.367, 22.946], [5.295, 9.363, 21.557], [6.689, 0.607, 19.033], [9.129, 0.616, 19.634], [4.009, 2.169, 17.759], [9.195, 7.595, 19.714], [3.914, 4.115, 19.615], [6.423, 9.34, 14.113], [0.364, 7.612, 23.374], [5.135, 4.096, 17.969], [5.618, 0.615, 23.372], [9.43, 7.61, 21.846], [5.611, 4.115, 23.378], [7.862, 9.402, 19.188], [4.184, 0.617, 21.845], [2.803, 7.612, 23.316], [6.762, 5.864, 22.949], [5.299, 2.368, 21.556], [7.789, 2.384, 19.174], [5.292, 5.867, 21.563], [2.856, 9.447, 19.271], [2.773, 9.362, 21.361], [2.54, 5.876, 19.292], [10.401, 7.43, 18.038], [10.119, 8.902, 14.291], [1.515, 9.359, 22.941], [1.232, 5.735, 17.627], [8.025, 9.362, 21.362], [2.624, 2.239, 19.218], [0.361, 4.111, 23.375], [9.435, 0.611, 21.844], [6.765, 9.364, 22.943], [3.876, 0.634, 19.819], [9.286, 9.17, 17.65], [1.511, 5.859, 22.946], [6.63, 4.135, 19.497], [5.782, 0.702, 17.104], [4.027, 9.343, 17.658], [6.434, 5.613, 15.061], [8.232, 6.785, 15.234], [6.469, 2.639, 17.513], [3.291, 5.397, 12.813], [2.642, 6.337, 15.775], [1.104, 5.417, 14.241], [9.656, 6.638, 13.368], [4.829, 7.226, 15.57], [6.372, 1.077, 13.721], [4.578, 1.142, 15.412], [8.05, 8.993, 15.514], [10.415, 0.746, 17.449], [1.162, 0.13, 15.559], [10.594, 0.646, 12.798], [6.687, 7.613, 19.353], [4.43, 8.656, 13.613], [1.02, 4.087, 11.97], [1.461, 2.68, 17.259]]}, "notes_on_the_results": {"known_limit": "Where our DFT code holds a lanthanide's 4f shell in the core, it uses pslibrary's PAW files with an added f projector. That projector was set by agreement with VASP, so a repeat in VASP isn't wholly independent. "}, "run_times": ["melt and quench of 2 cells with the learned potential PET-MAD, 64 runs (163 atoms): 2,333 to 4,987 s each on 4 vCPUs (AMD EPYC, Intel Xeon).", "r²SCAN relaxation in our DFT code, 128 runs (163 atoms): 156 to 1,598 s each on 16 vCPUs (AMD EPYC, Intel Xeon).", "HSE06 single point in our DFT code, 4 runs (163 atoms): 1,265 to 1,348 s each on 16 vCPUs (AMD EPYC, Intel Xeon)."]}